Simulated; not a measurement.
{"formula": "ZrTiPd6", "space_group": "P4/mmm", "property": "magnetic ground state among collinear orders", "method": {"name": "r²SCAN", "program": "dft", "known_error": "On metals with no moment on V to Ni or in an f shell in our tests, it told rightly whether a magnet has a net moment or is an antiferromagnet in 4 of 7, gave moments to 7 of 18 that have no magnetic order, and made weak magnets' moments several times too large. Its competing phases and elements may have used any of our builds. Put on one zero, their energies agreed within 0.13 meV per atom in nine of ten, but about one magnetic run in fifty ended in another state."}, "notes": ["The moments are spins alone, and a site's is that within a sphere whose radius is about 0.4 of its atom's shortest bond."], "caution": "Some of these results are doubtful; see the notes after them.", "structure": {"cell": {"a": 3.949, "c": 7.887}, "sites": [["Zr", "1a", 0, 0, 0], ["Ti", "1b", 0, 0, 0.5], ["Pd", "1c", 0.5, 0.5, 0], ["Pd", "1d", 0.5, 0.5, 0.5], ["Pd", "4i", 0, 0.5, 0.2565]], "relaxed_in": "r²SCAN", "starting_structure": "a calculated one from the Alexandria database"}, "values": {"magnetic_order": "antiferromagnetic", "kind_of_order_is_decided_in_this_method": false, "net_moment_μB_per_formula_unit": 0.0, "site_moments_μB": {"Ti": [0.26, -0.26]}, "list_of_orders": [{"order": "the ground state's order (spins opposed in all of the Ti–Ti pairs at 3.95 Å and all at 7.89 Å)", "energy_meV_per_magnetic_atom": -1.4}, {"order": "parallel spins", "energy_meV_per_magnetic_atom": 0}, {"order": "spins opposed in all of the Ti–Ti pairs at 3.95 Å and none at 7.89 Å", "energy_meV_per_magnetic_atom": 0.3}, {"order": "spins opposed in none of the Ti–Ti pairs at 3.95 Å and all at 7.89 Å", "energy_meV_per_magnetic_atom": 0.5}]}, "ground_state": {"method": "r²SCAN", "program": "dft", "energy_above_hull_meV_per_atom": 17}, "notes_on_the_results": {"notes": ["By their coarse meshes of k-points, the list's energies can be several meV off.", "The magnetic order is undecided, since the lowest states are too close to rank with confidence. The values are for one of them. Spins are opposed in all of the Ti–Ti pairs at 3.95 Å and in none at 5.58 Å. The spins form alternating (111) layers, 2.6 Å apart. DFT often gives a metal weak moments that the real one lacks, so this one's may not be real.", "This is the lowest state found from seven collinear starts. The list's distances and energies, per Ti, are from rougher runs with fewer k-points, on the structure relaxed from parallel spins. With the full k-points, and relaxed only where that promised a gain, this state lies 0.7 meV per Ti below parallel spins. Relaxing this order promised next to no gain, so its structure is the one to which the parallel start relaxed. The list leaves out the state without moments, which lies at +5.3."]}}